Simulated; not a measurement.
{"formula": "SrGaGeH", "space_group": "P3m1", "property": "orbital make-up of the electronic states", "method": {"name": "r²SCAN, with Löwdin's projections of the states", "program": "our DFT code", "known_error": "In our tests on 61 crystals, our DFT code and VASP agreed within 0.05 eV on a centre and 1 point on a share nine times in ten, but another choice of orbitals often changes a share by 10 to 60% of itself, and typically moves a centre by 0.1 eV, or by 0.3 for an early metal's d and 0.7 for a metal's p."}, "notes": ["Our DFT code projects the states on free atoms' orbitals, made orthogonal by Löwdin's method, and our own script averages over energy, so counts and shares are approximate.", "A shell's centre is the mean energy of the middle 80% of its filled states, over all its element's atoms, and its marks are the means around their 10% and 90% points. Its count includes its share of the bonds, so a formally empty shell has one too.", "Energies are from the valence-band top, and states are counted down to −12 eV, or −17 for Ga 4s, Ga 4p, Ge 4s and Ge 4p. A shell may have gaps between its marks, so its centre is a mean and needn't be a level. Weight in a distant band can pull a mark far out, and the centre too.", "The shares of the highest filled and the lowest empty state are means over any states that are degenerate with them. Those within 0.3 eV can differ, since a flatter band nearby can outweigh that state.", "The rest of the states lies in shells that aren't named, such as most elements' outer s, or in no orbital, as between the atoms. Most metals' empty p shells aren't projected on, so their neighbours' counts and shares take in part of that weight.", "The empty d shell of Sr is projected on for the shares, and not for the counts.", "The d shell of Sr is wide enough to take in part of the neighbours' states, so its weight in the filled states can be too high."], "values": {"filled_shells": {"Ga 4s": {"electrons_per_atom": 1.1, "centre_eV": -7.34, "lower_mark_eV": -10.1, "upper_mark_eV": -2.8}, "Ga 4p": {"electrons_per_atom": 2.2, "centre_eV": -3.85, "lower_mark_eV": -8.6, "upper_mark_eV": -1.2}, "Ge 4s": {"electrons_per_atom": 1.3, "centre_eV": -8.37, "lower_mark_eV": -10.2, "upper_mark_eV": -4.6}, "Ge 4p": {"electrons_per_atom": 3.4, "centre_eV": -2.06, "lower_mark_eV": -5.8, "upper_mark_eV": -0.8}, "H 1s": {"electrons_per_atom": 1.3, "centre_eV": -4.8, "lower_mark_eV": -7.6, "upper_mark_eV": -1.2}}, "shares_within_0.3_eV_of_the_valence_band_top_percent": {"Ge 4p": 58, "Ga 4p": 17, "H 1s": 13, "Sr 4d": 7, "Ga 4s": 1, "the rest": 4}, "shares_within_0.3_eV_of_the_conduction_band_bottom_percent": {"Sr 4d": 41, "Ga 4p": 27, "Ge 4s": 10, "Ga 4s": 7, "Ge 4p": 7, "H 1s": 1, "the rest": 7}, "shares_of_the_highest_filled_state_percent": {"Ge 4p": 59, "H 1s": 31, "Sr 4d": 2, "the rest": 8}, "shares_of_the_lowest_empty_state_percent": {"Sr 4d": 47, "Ga 4p": 30, "Ge 4s": 8, "Ga 4s": 6, "Ge 4p": 2, "H 1s": 1, "the rest": 6}}, "structure": {"cell": {"a": 4.212, "c": 4.993}, "sites": [["Sr", "1a", 0, 0, 0], ["Ga", "1b", "1/3", "2/3", 0.4447], ["Ge", "1c", "2/3", "1/3", 0.562], ["H", "1b", "1/3", "2/3", 0.0981]], "relaxed_in": "r²SCAN", "starting_structure": "a calculated one from the Materials Project"}, "ground_state": {"method": "r²SCAN", "program": "our DFT code", "energy_above_hull_meV_per_atom": 0, "magnetic_order": "none"}, "notes_on_the_results": {"notes": ["The remaining notes are on the crystal's structure and ground state.", "At its size, the gap in r²SCAN is typically 20 to 40% too narrow, by our tests, and can be under half the real one."]}, "run_times": {"this_property": ["Our DFT code, r²SCAN single point with density of states, 2 runs (4 atoms, 384 k-points, 2,475-point k-mesh for the density of states): 17 to 19 s each on 4 vCPUs (AMD EPYC).", "Of these, the runs added for the analysis of the shells (methods run: r²SCAN) used 68 vCPU-seconds.", "Of these, the runs added for the analysis of the band edges (methods run: r²SCAN) used 76 vCPU-seconds.", "A calculation may also rest on runs that weren't added for it."]}}